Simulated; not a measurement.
{"formula": "K3Sc2InO6", "space_group": "C2/m", "property": "electric field gradients and quadrupole couplings", "method": {"name": "r²SCAN", "program": "dft", "known_error": "In our tests on 74 crystals, 83 quadrupole couplings of various elements lay typically 10% from the measured ones, and within 25% four times in five, though small ones can be far off."}, "notes": ["The gradients are for atoms at rest. Vzz is the tensor's principal value of largest size. A coupling is the size of eQVzz/h, for the isotope's tabulated quadrupole moment Q (Stone, IAEA, INDC(NDS)-0833, 2021). A site's number counts its element's sites in the structure's order.", "Spin–orbit coupling is left out, which can move the gradients at and beside In. In our tests it moved some heavy elements' by next to nothing, and Bi's in Bi₂Se₃ by over half.", "The remaining notes are on the crystal's structure and ground state.", "The gap in r²SCAN is typically 20 to 30% too narrow, by our tests."], "values": {"sites": {"K1": {"Vzz_1e21_V_per_m2": -5.91, "asymmetry": 0.05, "isotope": "39K", "quadrupole_coupling_size_MHz": 8.62, "highest_NQR_line_MHz": 4.31}, "K2": {"Vzz_1e21_V_per_m2": -5.89, "asymmetry": 0.02, "isotope": "39K", "quadrupole_coupling_size_MHz": 8.58, "highest_NQR_line_MHz": 4.29}, "Sc": {"Vzz_1e21_V_per_m2": 2.71, "asymmetry": 0.01, "isotope": "45Sc", "quadrupole_coupling_size_MHz": 14.4, "highest_NQR_line_MHz": 3.09}, "In": {"Vzz_1e21_V_per_m2": 6.16, "asymmetry": 0.02, "Vzz_axis": "at 60° to its shortest bond (to O)", "isotope": "115In", "quadrupole_coupling_size_MHz": 115, "highest_NQR_line_MHz": 19.2}, "O1": {"Vzz_1e21_V_per_m2": 3.46, "asymmetry": 0.14, "isotope": "17O", "quadrupole_coupling_size_MHz": 2.14, "highest_NQR_line_MHz": 0.64}, "O2": {"Vzz_1e21_V_per_m2": 3.44, "asymmetry": 0.13, "isotope": "17O", "quadrupole_coupling_size_MHz": 2.13, "highest_NQR_line_MHz": 0.637}}}, "structure": {"cell": {"a": 5.619, "b": 9.731, "c": 6.4, "beta": 107.01}, "sites": [["K", "2a", 0, 0, 0], ["K", "4g", 0, 0.3346, 0], ["Sc", "4h", 0, 0.1668, 0.5], ["In", "2d", 0, 0.5, 0.5], ["O", "4i", 0.2181, 0, 0.6811], ["O", "8j", 0.2316, 0.3288, 0.6815]], "relaxed_in": "r²SCAN", "starting_structure": "a calculated one from the Alexandria database"}, "ground_state": {"method": "r²SCAN", "program": "dft", "energy_above_hull_meV_per_atom": 20, "magnetic_order": "none"}, "notes_on_the_results": {"notes": ["By Löwdin's projections, In's p orbital along the axis of Vzz holds 0.44 electrons, and the two across it 0.44 each on average. These counts move charge from anions to cations, so they compare only between sites with like neighbours, and to about 0.03 electron. In our tests an imbalance of under 0.2 electron followed the gradient poorly."]}, "run_times": {"this_property": ["r²SCAN single point with electric field gradients (12 atoms, 240 k-points): 26 s on 4 vCPUs (Intel Xeon).", "r²SCAN single point (12 atoms, 240 k-points): 37 s on 4 vCPUs (Intel Xeon).", "Together these used 4.2 vCPU-minutes."]}}